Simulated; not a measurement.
{"property": "adsorption energy", "adsorbate": "NMe3", "adsorbate_name": "trimethylamine", "adsorbate_formula": "C3H9N", "surface": "bare RuAl(110)", "series": ["Adsorption of ammonia and the methylamines on bare RuAl(110), changing the number of methyl groups", "Adsorption of NMe3 on bare silicides and aluminides, changing the compound"], "definition": "The energy of the slab with one adsorbate, less those of the relaxed clean slab and the free adsorbate, so that a negative one means binding. It has no zero-point, thermal or spin–orbit term.", "method": "Plane-wave PAW DFT, with a dipole correction and Gaussian smearing of 0.2 eV, extrapolated to none. r²SCAN+rVV10 relaxed the slabs at a cutoff of 570 eV with a shifted 2×2 mesh, and their energies are single points with a Γ-centred 3×3 mesh. rev-vdW-DF2 and vdW-DF2 each relaxed the lowest structure and its references again, with no search of its own (so a looser form may be lower in it) and with the slab scaled to its own lattice, at 510 eV (570 for vdW-DF2). The free adsorbate is in a box, at Γ with 0.01 eV of smearing, relaxed from a conformer that the learned potential OrbMol chose. The DFT code's cutoffs are the middle of a smooth edge, and its single points have its search for lower electronic states. The slab's runs have no spin, though r²SCAN+rVV10 would lower the clean one's free energy at this smearing by 0.04 eV by making it magnetic, which is probably an artefact.", "slab": "The slab was cut from the bulk crystal, with 4 atomic layers. The lowest 2 are held at the bulk's places. Its cell has 32 Ru and 32 Al, and one adsorbate on one side, which is 1.00 per nm².", "search": "The learned potential PET-MAD with D3 and another learned potential proposed poses from 240 starts and 48 further moves. DFT took a few steps in 10 trials, and went on to relax 2. The search was for the whole molecule, and didn't look for its reactions, whose products may lie much lower. Starts were put in contact, so a barrier may lie between the gas and a structure here.", "known_errors": "Against 16 measured energies of NH₃ and small organic molecules on Cu, Ag, Au and Pt, r²SCAN+rVV10 failed our check. It missed them by 0.22 eV on average (31% of their mean), always binding too strongly, and changes between like cases by 0.22 eV (42%). The other methods' errors in the energies were 11% in rev-vdW-DF2, 34% in vdW-DF2 and 55% in RPBE (4 cases). Against the RPA on its own structures, on Cu, Ru, Mo and TiN, r²SCAN+rVV10 bound molecules more strongly by 0.42 eV on average (44%, in 38 cases), and atoms and radicals by 0.45 eV (12%, in 17). rev-vdW-DF2 did so by 21% and 13%. In 70 random cases, two searches that were at least as thorough as this one differed by over 0.05 eV in five (by up to 1.2 eV, or about 50%), and in a sixth only one of them found a minimum with the molecule whole. So a lower structure is missed in a few per cent or more. In 25 cases, 1.3 to 2 times the area moved the energy by 0.02 eV on average (1%), and 0.19 at most. On ten metallic faces two more held layers moved CO's and O's energies by 0.06 eV on average (2%), and by 0.13 at most.", "adsorption_energy_eV": {"r²SCAN+rVV10": -1.26, "rev-vdW-DF2": -1.12, "vdW-DF2": -0.8}, "agreement": "The 3 functionals agree on the sign. They span 0.46 eV, or 37% of r²SCAN+rVV10's value.", "log10_of_the_desorption_rate_per_s": {"about": "Only an estimate, which takes the binding energy for the barrier. Its prefactor of 1e16 per second is assumed, and could be off by two or three powers of ten. Each 0.1 eV of error in the energy is about another, and r²SCAN+rVV10 mostly binds too strongly, so the true rate is probably higher, and may lie outside the range. A reaction may come first.", "150 °C": {"r²SCAN+rVV10": 1, "range_over_the_functionals": [1, 6]}, "300 °C": {"r²SCAN+rVV10": 5, "range_over_the_functionals": [5, 9]}}, "in_r²SCAN+rVV10": {"geometry": {"about": "A bond here is a distance within 0.4 Å of the sum of two covalent radii, or 0.3 Å with H.", "binding": "Its N is bonded to 1 Ru of the surface.", "bonds_to_the_surface": {"adsorbate N (which had bonds to 3 C) to surface Ru": {"ang": [2.34], "bond_index_ICOBI": [0.27]}}, "height_of_its_lowest_N_over_the_outermost_Al_and_Ru_ang": 2.53, "its_most_changed_bonds_free_and_adsorbed_ang": {"C–N": [[1.449, 1.479], [1.449, 1.479], [1.45, 1.48]]}, "angles_free_and_adsorbed_deg": {"at its bonded N": [[110.8, 110.8, 110.8], [106.7, 107.0, 107.5]]}, "largest_move_in_the_slab_but_for_H_ang": {"Ru": 0.2}, "shortest_distance_to_its_periodic_images_ang": 6.13}, "parts_of_the_energy_eV": {"straining_the_slab": 0.13, "straining_the_adsorbate": 0.08, "between_its_periodic_images_without_the_slab": 0.0, "joining_the_two_in_those_shapes": -1.47}, "rVV10's_term_within_the_whole_eV": -0.4, "bader_charges_e": {"net_on_the_adsorbate's_atoms": 0.04, "at_its_closest_bonds_before_and_after": {"adsorbate N (which had bonds to 3 C)": [-1.03, -1.0], "surface Ru": [-1.84, -1.51]}}, "dipole_of_the_free_adsorbate_debye": 0.49, "work_function_clean_and_covered_eV": [4.82, 3.8], "d_band_centre_of_the_clean_site_from_the_fermi_level_eV": {"Ru": -0.92}, "other_relaxed_structures": [{"binding": "2 of its H are each bonded to 1 Ru of the surface.", "closest_bonds": ["adsorbate H (which had bonds to 1 C) to surface Ru, 2.00 Å", "adsorbate H (which had bonds to 1 C) to surface Ru, 2.00 Å"], "energy_from_the_same_zero_eV": -0.96}], "structure": {"about": "In Å, from the slab's nearest atom, with z along the outward normal.", "cell_ang": [[11.907, 0.0, 0.0], [-5.954, 8.42, 0.0], [0.0, 0.0, 27.0]], "adsorbate": ["C -1.33 -0.47 2.86", "N -0.05 0.04 2.34", "C 0.13 1.40 2.89", "C 1.03 -0.80 2.91", "H -2.16 0.11 2.44", "H -1.45 -1.52 2.57", "H -1.35 -0.39 3.95", "H 1.09 1.81 2.57", "H 0.10 1.36 3.99", "H -0.66 2.06 2.53", "H 0.90 -1.83 2.59", "H 1.00 -0.75 4.00", "H 2.00 -0.44 2.55"], "nearest_atoms_of_the_slab": ["Ru 0.00 0.00 0.00", "Ru -2.99 0.00 -0.21", "Al 1.50 2.09 -0.23", "Al -1.48 -2.11 -0.23", "Al -1.49 2.10 -0.23", "Al 1.49 -2.11 -0.23", "Ru 3.00 -0.01 -0.22", "Ru 0.01 4.21 -0.22", "Ru 0.00 -4.21 -0.21", "Al -4.47 2.11 -0.19"]}}, "as_the_other_functionals_relaxed_it": {"rev-vdW-DF2": {"lattice_longer_by_percent": 0.5, "bond_from_its_N_to_Ru_ang": 2.35}, "vdW-DF2": {"lattice_longer_by_percent": 2.7, "bond_from_its_N_to_Ru_ang": 2.55}}, "orbital_levels_from_the_vacuum_eV": {"about": "An empty level within 1.2 eV of the vacuum is left out.", "r²SCAN+rVV10": {"free_adsorbate": {"highest_filled": -5.11}}}, "runs_below": "They are those on the slab with its adsorbate, and any that ran out of memory. The references' had like inputs, and are left out with their warnings. The first steps were stopped after six on purpose, which the DFT code can call a failure.", "run_times": ["relaxations with a learned potential, and not DFT (77 atoms): 14 s on one shared H100.", "search for poses with the learned potential PET-MAD-S 1.6.0 and D3 (77 atoms): 684 s on 16 vCPUs (AMD EPYC).", "r²SCAN+rVV10 first steps from several poses in the DFT code, 3 runs (77 atoms): 235 to 802 s each on 8 vCPUs (AMD EPYC, Intel Xeon).", "r²SCAN+rVV10 relaxation, 2 runs (77 atoms): 53 to 65 s each on 8 vCPUs (AMD EPYC).", "r²SCAN+rVV10 single point, 2 runs (77 atoms): 370 to 1,486 s each on 8 vCPUs (Intel Xeon).", "rev-vdW-DF2 relaxation (77 atoms): 614 s on 8 vCPUs (Intel Xeon).", "rev-vdW-DF2 single point (77 atoms): 93 s on 8 vCPUs (Intel Xeon).", "vdW-DF2 relaxation (77 atoms): 471 s on 8 vCPUs (AMD EPYC).", "vdW-DF2 single point (77 atoms): 114 s on 8 vCPUs (Intel Xeon)."]}